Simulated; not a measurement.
{"formula": "Na2ZrOsO6", "space_group": "Fm-3m", "property": "orbital make-up of the electronic states", "method": {"name": "r²SCAN, with Löwdin's projections of the states", "program": "our DFT code", "known_error": "In our tests on 61 crystals, our DFT code and VASP agreed within 0.05 eV on a centre and 1 point on a share nine times in ten, but another choice of orbitals often changes a share by 10 to 60% of itself, and typically moves a centre by 0.1 eV, or by 0.3 for an early metal's d and 0.7 for a metal's p."}, "notes": ["Our DFT code projects the states on free atoms' orbitals, made orthogonal by Löwdin's method, and our own script averages over energy, so counts and shares are approximate.", "A shell's centre is the mean energy of the middle 80% of its filled states, over all its element's atoms, and its marks are the means around their 10% and 90% points. Its count includes its share of the bonds, so a formally empty shell has one too.", "What a shell has below the lowest energy that is counted, as in the 2s bands of N, O and F, is left out, so its count can be short.", "Energies are from the Fermi level, and states are counted down to −12 eV. A shell may have gaps between its marks, so its centre is a mean and needn't be a level. Weight in a distant band can pull a mark far out, and the centre too.", "Densities of states are of both spins, and are converged to about 5%, except beside narrow peaks and in dips. Those at the Fermi level are averaged over about 0.1 eV, so beside a steep edge they take in its tail.", "The rest of the states lies in shells that aren't named, such as most elements' outer s, or in no orbital, as between the atoms. Most metals' empty p shells aren't projected on, so their neighbours' counts and shares take in part of that weight.", "These states are calculated without spin–orbit coupling, which would split Os 5d.", "The remaining notes are on the crystal's structure and ground state.", "Without a U, r²SCAN can turn an insulating oxide or halide with moments into a metal.", "The magnetic orders were compared without spin–orbit coupling, which is strong on Os, and can change which is lowest.", "r²SCAN can give a metal moments that are too large, or that the real one lacks, and can choose the wrong order."], "structure": {"cell": {"a": 7.919}, "sites": [["Na", "8c", 0.25, 0.25, 0.25], ["Zr", "4a", 0, 0, 0], ["Os", "4b", 0.5, 0.5, 0.5], ["O", "24e", 0.2607, 0, 0]], "relaxed_in": "r²SCAN", "starting_structure": "a calculated one from the Open Quantum Materials Database"}, "values": {"filled_shells": {"Zr 4d": {"electrons_per_atom": 1.9, "centre_eV": -4.63, "lower_mark_eV": -7.4, "upper_mark_eV": -1.7}, "Os 5d": {"electrons_per_atom": 5.0, "centre_eV": -5.7, "lower_mark_eV": -7.5, "upper_mark_eV": -0.5}, "O 2p": {"electrons_per_atom": 4.9, "centre_eV": -3.93, "lower_mark_eV": -6.9, "upper_mark_eV": -1.9}}, "states_at_the_fermi_level_per_eV_per_atom": 0.3, "mean_states_per_eV_per_atom_in_ranges_from_the_fermi_level": {"−1.5 to 0 eV": 0.13, "−0.3 to 0 eV": 0.23, "0 to 0.3 eV": 0.33, "0 to 1.5 eV": 0.27}, "shares_at_the_fermi_level_percent": {"O 2p": 47, "Os 5d": 46, "Zr 4d": 3, "the rest": 4}, "states_at_the_fermi_level_per_eV_per_atom_of_its_element": {"Zr 4d": 0.08, "Os 5d": 1.35, "O 2p": 0.23}}, "ground_state": {"method": "r²SCAN", "program": "our DFT code", "energy_above_hull_meV_per_atom": 36, "magnetic_order": "antiferromagnetic"}, "notes_on_the_results": {"notes": ["Within 1.5 eV of the Fermi level the density of states, per eV and atom and averaged over about 0.1 eV, is highest (0.44) at +1.25 eV. It stays above half of that from +0.48 to +1.38 eV. Unaveraged, it is under 0.002, as in a gap or a very light band, from about −1.47 to −0.97 eV."]}, "run_times": {"this_property": ["Our DFT code, r²SCAN single point with density of states (20 atoms, 8×8×8 k-mesh, 14×14×14 k-mesh for the density of states, spin-polarised): 59 s on 16 vCPUs (AMD EPYC)."]}}